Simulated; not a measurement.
{"formula": "Mn2Au6In", "space_group": "C2/m", "property": "magnetocrystalline anisotropy and orbital moments", "method": {"name": "r²SCAN with spin–orbit coupling, in the projected form, by second variation, summed by tetrahedra", "program": "dft", "known_error": "On 20 ferromagnetic metals in our tests, given their measured structures and orders, it had the measured easy direction for 16 and the anisotropy constant within a factor of two for 10, but another order can reverse its sign. r²SCAN has no unique form for spins that can tilt. On 60 random magnets with small cells, in the DFT code but with smearing, older PAW data and coarser k-meshes, the spin–orbit part in its multicollinear form, which we trust less, differed from the projected form's by a median of 21%, and had the other sign for 6. In the projected form, second variation came within 10% of self-consistent runs for 56 of the 58 of those that had both."}, "notes": ["These values belong to the calculated collinear order, which may well not be the real one, and another order would have others.", "The anisotropy field is 2K/M, the magnetic hardness is √(K/μ₀M²), and the bound on the energy product is for a coercivity as large as that field.", "With so heavy an element, second variation can be a third off a self-consistent result.", "The anisotropy is for 0 K, and includes the dipolar energy. We haven't tested the orbital moments against measurements.", "An element's sites are numbered as they come in the structure.", "The remaining notes are on the crystal's structure and ground state.", "r²SCAN can give a metal moments that are too large, or that the real one lacks, and can choose the wrong order."], "caution": "The crystal's structure or ground state is in some doubt; see the notes after the results.", "values": {"anisotropy_constant_MJ_per_m3": 0.3, "anisotropy_energy_meV_per_magnetic_atom": 0.15, "easy_axis": "[1 0 −0.37]", "hard_axis": "[0.74 0 1]", "direction_is_clear_of_the_k_point_error": true, "anisotropy_field_T": 1.2, "magnetic_hardness_parameter": 0.95, "bound_on_the_energy_product_kJ_per_m3": 81, "spin_magnetisation_T": 0.64, "orbital_moments_μB": {"spins along [1 0 −0.37]": {"Mn": -0.005, "Au1": 0.005, "Au2": 0.018, "In": -0.001}, "spins along b": {"Mn": -0.007, "Au1": 0.003, "Au2": 0.021, "In": -0.002}}}, "structure": {"cell": {"a": 4.894, "b": 14.832, "c": 4.983, "beta": 118.77}, "sites": [["Mn", "4g", 0, 0.1665, 0], ["Au", "4i", 0.3279, 0, 0.1673], ["Au", "8j", 0.1613, 0.3289, 0.3233], ["In", "2c", 0, 0, 0.5]], "relaxed_in": "r²SCAN", "starting_structure": "a calculated one from the Alexandria database"}, "ground_state": {"method": "r²SCAN", "program": "dft", "energy_above_hull_meV_per_atom": 42, "magnetic_order": "ferromagnetic", "kind_of_order_is_decided_in_this_method": false}, "notes_on_the_results": {"notes": ["Spin–orbit coupling is added to the collinear state by second variation. In r²SCAN the spin moments within atomic spheres are Mn 4.24, Au2 0.04 μB.", "The easiest direction is [1 0 −0.37]. Spins along b cost 0.146 meV per magnetic atom more, and along [0.74 0 1], the hardest, 0.559. The barrier between the first two is K = 0.296 MJ/m³, to within about 0.130 from the k-points and how they are summed.", "In meV per magnetic atom, the energy along b less that along [1 0 −0.37] is made of +0.122 from spin–orbit coupling in second variation with smearing, +0.012 from removing the smearing and +0.012 from the dipolar fields between the atoms (without a sample's shape). Half the change in each element's spin–orbit energy is Mn +0.144, Au +0.080, In +0.004. That splits what two elements cause together equally between them, and would add up to the first part if second order were exact. Here the shares add up to +0.228, which is far from it, so they are at best a rough guide to which element causes the anisotropy.", "Orbital moments are means over a site's atoms, projected on orthogonalised (Löwdin) atomic orbitals, in second variation, and positive where parallel to the atom's spin.", "The dipolar part is summed over the spin density of the run without spin–orbit coupling. It leaves out each atom's field on itself, taking an atom to be all the points that lie nearest to it.", "In its projected form, r²SCAN sees the spin density only along the direction that is being tested, so a tilt of the spins away from that direction has no exchange field.", "The finest k-mesh has 8,640 points. The directions' energies are summed on it by tetrahedra, which have no smearing but converge more slowly with the k-mesh. The density, the spin and orbital moments and the elements' shares have a Gaussian smearing of 0.1 eV. The PAW data and the cutoff, of 528 eV, are the defaults of the DFT code.", "The remaining notes are on the crystal's structure and ground state.", "The magnetic order is undecided, since the lowest states are too close to rank with confidence."]}, "run_times": {"this_property": ["r²SCAN single point (9 atoms, 320 k-points, spin-polarised): 26 s on 8 vCPUs (Intel Xeon).", "NumPy and SciPy, dipolar sum over the spin density: 4 s on 8 vCPUs (Intel Xeon).", "r²SCAN single point with force-theorem magnetic anisotropy, continued from the converged state, 2 runs (9 atoms, 320 k-points, spin-polarised): 4.9 min (2,560-point k-mesh for the non-self-consistent bands) and 13 min (8,640-point k-mesh for the non-self-consistent bands) on 8 vCPUs (Intel Xeon).", "Together these used 2.5 vCPU-hours."]}}